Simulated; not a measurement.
{"formula": "Ag5IO6", "space_group": "R-3c", "property": "spin–orbit splittings at the band edges", "method": {"name": "r²SCAN with spin–orbit coupling", "program": "dft", "known_error": "In our tests on 11 semiconductors with no atom heavier than tellurium, r²SCAN's split-off energies were typically 5% under the measured ones (in Carrier and Wei, arXiv:cond-mat/0403409), while its gaps are usually too narrow, and its spin splittings have had only one test against measurement (Sakano et al., arXiv:1205.3005)."}, "notes": ["The bands, and so the gap, were made self-consistent with spin–orbit coupling, with no atom moved.", "The crystal has an inversion, which with time reversal keeps every level twofold, so no band's spins are split.", "Coordinates of k are in the reciprocal axes of the conventional cell."], "caution": "The crystal's structure or ground state is in some doubt; see the notes after the results.", "structure": {"cell": {"a": 5.9, "c": 32.557}, "sites": [["Ag", "12c", 0, 0, 0.1486], ["Ag", "18e", 0.2962, 0, 0.25], ["I", "6b", 0, 0, 0], ["O", "36f", 0.051, 0.2873, 0.4666]], "relaxed_in": "r²SCAN", "starting_structure": "a measured one from the Crystallography Open Database"}, "values": {"r²SCAN_gap_without_the_coupling_eV": 0.31, "r²SCAN_gap_with_the_coupling_eV": 0.31, "valence_top_at": "near k = (0, 0.47, 0.86)", "conduction_bottom_at": "Γ", "valence_spin_splitting_meV": 0, "valence_spin_splitting_coefficient_α_eV_Å": 0, "conduction_spin_splitting_meV": 0, "conduction_spin_splitting_coefficient_α_eV_Å": 0}, "measured": ["Measured: band gap 1.4 eV (optical)."], "ground_state": {"method": "r²SCAN", "program": "dft", "energy_above_hull_meV_per_atom": 0, "magnetic_order": "none"}, "notes_on_the_results": {"notes": ["Without the coupling, neither edge is a threefold level that lies clear of the other bands, so no split-off energy is given.", "The remaining notes are on the crystal's structure and ground state.", "The ground state's band edges weren't searched for again with spin–orbit coupling, so its gap with that may be too wide.", "In r²SCAN, a gap as narrow as this crystal's is often half the real one, or less."]}, "run_times": {"this_property": ["r²SCAN+SOC single point with band energies (24 atoms, 49 k-points, with a search for the band edges over many further k-points): 53 s on 16 vCPUs (AMD EPYC)."]}}